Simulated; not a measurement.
{"formula": "NaBr", "space_group": "Fm-3m", "property": "relaxed structure and ground state", "method": {"name": "PBEsol", "program": "VASP 6.6.1", "in_general": "The crystal is relaxed with density functional theory in VASP, a plane-wave PAW code, using PBEsol, a GGA functional, with spin. DFT starts from a learned potential's guess (PET-MAD or PET-OMat) where that lies near the starting structure, and from the starting structure too where the guess goes far. A few collinear magnetic orders are tried wherever a moment survives, and the relaxation keeps the starting symmetry unless such an order lowers it. All this is at 0 K, for perfectly ordered crystals, without zero-point energy, spin–orbit coupling, a Hubbard U or long-range dispersion forces. VASP gives the energies, forces and stresses, and our own optimiser moves the atoms and the cell, with the stress corrected for the finite cutoff."}, "structure": {"cell": {"a": 5.931}, "sites": [["Na", "4a", 0, 0, 0], ["Br", "4b", 0.5, 0.5, 0.5]], "relaxed_in": "PBEsol", "starting_structure": "a measured one from the Crystallography Open Database", "before_relaxation": {"space_group": "Fm-3m", "cell": {"a": 5.974}, "sites": [["Na", "4a", 0, 0, 0], ["Br", "4b", 0.5, 0.5, 0.5]]}}, "values": {"volume_Å3_per_atom": 26.08, "density_g_per_cm3": 3.28, "formation_energy_eV_per_atom": -1.564, "band_gap_eV": 4.05, "least_direct_gap_eV": 4.05, "magnetic_order": "none"}, "measured": ["Measured at 305 K: a = 5.974 Å (Deshpande, Acta Crystallographica, 1961; COD 9007464). The relaxed volume is 2.1% smaller."], "notes_on_the_results": {"notes": ["Relaxed NaBr: space group Fm-3m, 2 atoms in the primitive cell, 26.08 Å³ per atom, 3.28 g/cm³", "Neighbours: Na has 6 Br at 2.97 Å [NaBr₆ octahedron]. Br has 6 Na at 2.97 Å.", "Formation energy: −1.564 eV per atom, from bcc Na (space group Im-3m) and solid Br₂ (space group Cmce).", "Magnetism: no moments survive from a start with parallel spins.", "Band gap (PBEsol): 4.05 eV, direct, at Γ."]}, "run_times": {"this_calculation": ["VASP, PBEsol single point, 2 runs (2 atoms): 5 s (5×5×5 k-mesh, spin-polarised, light settings) and 5 s (7×7×7 k-mesh) on 16 vCPUs (AMD EPYC).", "The learned potential PET-OMat, finite-difference Hessian to precondition DFT's relaxation (2 atoms): 9 s on 4 vCPUs (AMD EPYC).", "VASP, PBEsol relaxation (2 atoms, 5×5×5 k-mesh, 3 steps): 10 s on 16 vCPUs (Intel Xeon).", "VASP, PBEsol single point with band energies (2 atoms, 6×6×6 k-mesh, bands at 47 k-points): 10 s on 16 vCPUs (AMD EPYC).", "Together these used 8.6 vCPU-minutes."]}}